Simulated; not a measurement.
{"capacitor": "A film of polar (Pca2₁) Hf₀.₅Zr₀.₅O₂ (001), 8 cation planes thick, at the polar bulk's lattice, between W(110) electrodes, with La in place of all the outermost cations and 1/2 O removed for each outermost cation at the top face", "model": "It's a periodic stack at 0 K, which starts as one domain with abrupt, coherent interfaces, though the search may move their outermost anions. One slab of the electrode joins the film's top to the next image's bottom, which shorts the capacitor. The cell's area is 79.2 Å², each plane has 6 of the film's cations, and the electrodes are strained onto it. The alloy is one ordered arrangement, with the same composition in every layer, so its gap can differ from a random alloy's. Unless a change is named, the film starts stoichiometric, with each face ending in half of a plane of O, one for each outermost cation. Polarisation is counted from the cubic fluorite's, with every O kept between its two planes of cations.", "method": "Plane-wave PAW DFT in VASP 6.6.1 at 520 eV, with 2 irreducible k-points, Gaussian smearing of 0.15 eV and no spin. For each face the learned potential PET-MAD proposed structures, from a basin-hopping search of the registry and the outermost atoms' places, at one orientation of the electrode. Where it found several low ones, they were ranked by three DFT steps each, in a film of 6 cation planes whose middle was held as in the bulk. The whole stack's atoms and its third cell vector were then relaxed in r²SCAN+rVV10, with PET-MAD proposing the steps. Every other method is a single point on that structure. A barrier is the distance from the Fermi level to the film's band edge, extrapolated to its outermost cations along the straight line of the electrostatic potential at its middle's atoms, whose slope is the field. In a polar (001) fluorite that line is fitted with a tail from each face, which falls to 31% a plane, so its field is the one that the middle would have without the faces' distortions. r²SCAN+rVV10's edges are those of a crystal that repeats the film's middle, on a Γ-centred mesh and without spin–orbit coupling. Each other method's edges are those, moved by its difference from r²SCAN+rVV10 in the bulk. r²SCAN+rVV10, PBEsol, LDA and RPBE, whose gaps are too small, are each self-consistent in the whole stack. The values with HSE06's edges keep r²SCAN+rVV10's potential and Fermi level in the stack. The polarisation is the Berry phase of the crystal that repeats the middle, and the displacement field adds the electrons' response to the film's field, by PBEsol's optical permittivity. A layer's offset is null where it lacks a fifth or more of the bulk's anions. A contact is a pair within 1.2 times the sum of its covalent radii, and isn't a bond where anions lie between two metals.", "known_errors": "These ideal interfaces miss our marks against measured ones, which are rough, oxidised and full of defects. Our 52 barriers with HSE06's edges are a mean of 0.6 eV (28%) off, counting three that we couldn't calculate as wholly wrong, and their changes between electrodes 0.47 eV (94%), with 71% of signs right. In GaN the Fermi level always came out too near the valence band, by up to 1.2 eV. In our own tests, HSE06 in the whole stack differed from its edges alone by a mean of 0.15 eV, and by up to 0.7 (25%). An electrode twice as thick moved two stacks' barriers by up to 0.07 eV (3%), and Quantum ESPRESSO matched VASP's PBEsol barriers to a mean of 0.01 eV (under 1%). The barriers' changes on switching also miss our mark. Eight are a mean of 0.7 eV (130%) from measured ones, which is worse than guessing no change. SrRuO₃'s screening length on BaTiO₃ is 2.1 and 3.4 times two measured ones. An electrode twice as thick moved two stacks' changes by 0.05 eV (14 and 10%). The four built-in voltages that we checked against measurements were a mean of 1.3 V (about 190%) off, and two had the wrong sign. These energies have no measured values to be checked against. Faces of nearly the same energy can have very different barriers, and the search can miss a lower one. Between HfO₂, Hf₀.₅Zr₀.₅O₂ and ZrO₂ on one electrode, beyond the usual shift between those films, 30% of the barriers differed by over 0.25 eV (14% of their mean), and the worst by 2.5 eV, which can reverse the change on switching. So such a difference may come from the face that was found, and not from the film or electrode.", "numerical_checks": {"polarised_upwards": "The relaxation took 6 DFT points, and left a largest force of 0.026 eV/Å. With the faces' tails fitted, r²SCAN+rVV10's voltage across the film, as the top's barrier less the bottom's, is 0.08 V, where a plain line gives 0.05. A single point with spin ended with no moment over 0.05 µB. A finer k-mesh moves PBEsol's barriers by up to 0.032 eV (0.8% of its gap), and the voltage across the film from 0.113 to 0.091 V (by 20%).", "polarised_downwards": "The relaxation took 6 DFT points, and left a largest force of 0.034 eV/Å. With the faces' tails fitted, r²SCAN+rVV10's voltage across the film, as the top's barrier less the bottom's, is 0.32 V, where a plain line gives 0.34. A single point with spin ended with no moment over 0.05 µB. A finer k-mesh moves PBEsol's barriers by up to 0.003 eV (0.1% of its gap), and the voltage across the film from 0.304 to 0.301 V (by 1%)."}, "the_film's_bulk": {"lattice": "stress-free", "atoms_in_its_cell": 12, "that_cell's_r²SCAN+rVV10_edges_A": [5.245, 5.035, 5.057], "angles_deg": [90.0, 90.0, 90.0], "gaps_eV": {"r²SCAN+rVV10": 4.59, "PBEsol": 4.03, "LDA": 3.97, "RPBE": 4.14, "TASK": 5.33, "HSE06": 5.75}, "the_polar_phase's_r²SCAN+rVV10_polarisation_across_the_film_uC_per_cm2": 54.7, "its_PBEsol_optical_permittivity": 5.22}, "the_electrodes": {"crystal": "bcc W", "face": "W(110)", "r²SCAN+rVV10_bulk_a_b_c_A": [3.153, 3.153, 3.153], "principal_strains_to_fit_the_film_percent": [2.1, 0.3], "atomic_planes": 5, "atoms_in_its_first_plane": {"W": 11}}, "on_switching": {"about": "Each polarity has its own lowest interfaces, so these include any change in their bonding or registry, which a real electrode may not follow. The effective screening length is ε₀ times the barrier's change over the displacement field's, and is negative where that bonding outweighs the imperfect screening.", "the_bottom_electrode": {"electron_barrier_with_the_polarisation_pointing_away_less_towards_it_eV": {"r²SCAN+rVV10": -0.5, "PBEsol": -0.45, "LDA": -0.44, "RPBE": -0.45, "the_methods_agree_in_sign": "yes", "PBEsol_on_a_finer_k-mesh": -0.42}, "r²SCAN+rVV10_effective_screening_length_A": -0.042}, "the_top_electrode": {"electron_barrier_with_the_polarisation_pointing_away_less_towards_it_eV": {"r²SCAN+rVV10": 0.75, "PBEsol": 0.64, "LDA": 0.66, "RPBE": 0.66, "the_methods_agree_in_sign": "yes", "PBEsol_on_a_finer_k-mesh": 0.63}, "r²SCAN+rVV10_effective_screening_length_A": 0.062}, "built-in_voltage_as_the_top's_electron_barrier_less_the_bottom's_interpolated_to_no_displacement_field_V": {"r²SCAN+rVV10": 0.2, "PBEsol": 0.21, "LDA": 0.19, "RPBE": 0.22, "the_methods_agree_in_sign": "yes"}, "mean_of_the_two_electron_barriers_upwards_less_downwards_eV": {"r²SCAN+rVV10": -0.62, "PBEsol": -0.55, "LDA": -0.55, "RPBE": -0.56, "the_methods_agree_in_sign": "yes"}, "energy_polarised_upwards_less_downwards_J_per_m2": {"r²SCAN+rVV10": -0.29, "PBEsol": -0.28, "LDA": -0.35, "RPBE": -0.14, "the_methods_agree_in_sign": "yes", "PBEsol_on_a_finer_k-mesh": -0.3}, "r²SCAN+rVV10_voltage_on_the_top_electrode_that_would_make_both_equally_stable_to_first_order_V": 0.27}, "what_the_change_does": {"about": "These are against the same capacitor with no change. The changed face was searched afresh, so they include any change in its reconstruction or registry, which can outweigh a small change's own effect.", "without_the_change": "It stays polar, with 107% of the bulk's polarisation across its middle.", "polarised_upwards": {"outcome": "It stays polar, with 99% of the bulk's polarisation across its middle.", "shift_of_the_top's_electron_barrier_eV": {"r²SCAN+rVV10": -0.49, "PBEsol": -0.4, "LDA": -0.43, "RPBE": -0.41, "the_methods_agree_in_sign": "yes"}}, "polarised_downwards": {"outcome": "It stays polar, with 97% of the bulk's polarisation across its middle.", "shift_of_the_top's_electron_barrier_eV": {"the_methods_agree_in_sign": "yes"}}}, "polarised_upwards": {"outcome": "It stays polar, with 99% of the bulk's polarisation across its middle.", "between_the_outermost_cation_planes_A": 17.79, "barriers_at_the_bottom_and_top_eV": {"HSE06's edges on r²SCAN+rVV10's line-up": {"for_electrons": [1.89, 1.97], "for_holes": [3.86, 3.78]}, "r²SCAN+rVV10": {"for_electrons": [1.47, 1.55], "for_holes": [3.13, 3.05]}, "PBEsol": {"for_electrons": [1.23, 1.35], "for_holes": [2.79, 2.68]}, "LDA": {"for_electrons": [1.18, 1.26], "for_holes": [2.8, 2.72]}, "RPBE": {"for_electrons": [1.31, 1.42], "for_holes": [2.84, 2.73]}, "PBEsol_on_a_finer_k-mesh": {"for_electrons": [1.27, 1.36], "for_holes": [2.76, 2.67]}}, "upward_field_in_the_film_MV_per_cm": {"r²SCAN+rVV10": 0.4, "PBEsol": 0.6, "LDA": 0.5, "RPBE": 0.6}, "r²SCAN+rVV10_in_the_middle": {"upward_polarisation_of_its_structure_at_no_field_uC_per_cm2": 54.2, "upward_displacement_field_uC_per_cm2": 54.4, "strain_across_the_film_percent": 0.1}, "r²SCAN+rVV10_cation_planes_from_the_bottom": {"height_A": [0.0, 2.5, 5.04, 7.57, 10.1, 12.63, 15.19, 17.79], "cations'_offset_above_their_layer's_anions_A": [null, 0.27, 0.28, 0.29, 0.29, 0.28, 0.27, null], "that_offset_in_the_bulk_A": [0.29, 0.29, 0.29, 0.29, 0.29, 0.29, 0.29, 0.29], "states_at_the_Fermi_level_per_eV_and_cation": [0.09, 0.0055, 0.00029, 2.6e-05, 4.6e-05, 0.00056, 0.0076, 0.15], "nearest_phase_of_each_pair_of_neighbouring_layers": ["polar upwards", "polar upwards", "polar upwards", "polar upwards", "polar upwards", "polar upwards", "polar upwards, but distorted"], "cations'_mean_Bader_charge_e": [2.44, 2.67, 2.67, 2.67, 2.67, 2.67, 2.65, 1.89]}, "r²SCAN+rVV10_interfaces": {"bottom": {"outermost_cations_to_the_electrode's_first_plane_A": 2.79, "that_plane's_buckling_A": 0.25, "outermost_non-metals'_heights_beyond_those_cations_A": {"O": [1.12, 1.19, 1.21, 1.37, 1.37, 1.47]}, "contacts_from_the_film_to_the_electrode": [{"pair": "O–W", "per_nm2": 18.9, "shortest_and_mean_A": [2.07, 2.18]}, {"pair": "Hf–W", "per_nm2": 15.1, "shortest_and_mean_A": [2.93, 3.51]}, {"pair": "Zr–W", "per_nm2": 13.9, "shortest_and_mean_A": [2.93, 3.4]}], "Bader_charge_of_the_electrode's_nearer_half_e_per_nm2": 3.22, "outermost_non-metals'_mean_Bader_charges_e": {"O": -1.26}, "search": "PET-MAD relaxed 192 structures, and DFT tried 4. In J/m² over the chosen one they had 0.00, 0.04, 0.20, 0.16 in r²SCAN+rVV10, roughly, and 0.00, 0.04, 0.13, 0.14 on PET-MAD."}, "top": {"outermost_cations_to_the_electrode's_first_plane_A": 2.97, "that_plane's_buckling_A": 0.41, "outermost_non-metals'_heights_beyond_those_cations_A": {"O": [0.74, 0.75, 0.78]}, "contacts_from_the_film_to_the_electrode": [{"pair": "O–W", "per_nm2": 3.8, "shortest_and_mean_A": [1.98, 2.01]}, {"pair": "La–W", "per_nm2": 37.9, "shortest_and_mean_A": [3.13, 3.75]}], "the_film_is_reconstructed_here": "Its atoms under the outermost cations lie up to 0.6 Å from the bulk's sites.", "Bader_charge_of_the_electrode's_nearer_half_e_per_nm2": -1.46, "outermost_non-metals'_mean_Bader_charges_e": {"O": -1.27}, "search": "PET-MAD relaxed 192 structures, and DFT tried 4. In J/m² over the chosen one they had 0.02, 0.00, 0.03, 0.02 in r²SCAN+rVV10, roughly, and -0.01, 0.00, 0.01, 0.05 on PET-MAD."}}, "r²SCAN+rVV10_structure": {"formula": "O93Hf21Zr21La6W55", "cell_A": [[5.245, 0.0, 0.0], [0.005, 15.105, 0.0], [-1.887, 2.614, 32.329]], "only_these_atoms_are_printed": "those from 0.7 Å inside the outermost cations' planes to 3.7 Å outside", "atoms_x_y_z_A": "W 3.41 3.06 -2.92; W 0.65 4.56 -2.91; W 2.13 11.34 -2.89; W 3.90 0.49 -2.84; W 4.96 10.05 -2.82; W 0.97 1.77 -2.73; W 1.54 14.25 -2.73; W 2.47 8.51 -2.73; W 2.99 5.81 -2.71; W 0.03 7.13 -2.69; W 4.42 12.67 -2.67; O 1.36 9.97 -1.47; O 4.20 8.71 -1.37; O 3.35 14.21 -1.37; O 0.68 3.34 -1.21; O 3.28 4.23 -1.19; O 0.57 13.38 -1.12; Hf 5.03 4.91 -0.05; Zr 2.42 12.66 -0.05; Zr 2.40 2.61 -0.04; Hf 5.06 15.05 0.00; Zr 2.53 7.53 0.03; Hf 5.10 10.03 0.10; O 0.76 6.61 0.63; O 3.39 11.00 0.68; O 3.37 0.94 0.70; La 4.96 2.51 17.77; La 2.32 4.97 17.77; La 5.08 12.55 17.78; La 2.41 0.11 17.79; La 4.97 7.32 17.79; La 2.41 10.23 17.83; O 2.74 12.60 18.53; O 2.18 2.71 18.54; O 4.69 4.77 18.57; W 2.91 12.63 20.50; W 2.08 2.92 20.55; W 4.54 4.49 20.56; W 1.10 8.54 20.79; W 0.12 14.00 20.82; W 0.54 11.27 20.82; W 3.51 9.88 20.83; W 1.62 5.80 20.84; W 4.94 1.64 20.86; W 3.91 7.20 20.86; W 2.53 0.24 20.91"}}, "polarised_downwards": {"outcome": "It stays polar, with 97% of the bulk's polarisation across its middle.", "between_the_outermost_cation_planes_A": 17.88, "barriers_at_the_bottom_and_top_eV": {"HSE06's edges on r²SCAN+rVV10's line-up": {"for_electrons": [2.39, 2.72], "for_holes": [3.37, 3.05]}, "r²SCAN+rVV10": {"for_electrons": [1.97, 2.29], "for_holes": [2.63, 2.31]}, "PBEsol": {"for_electrons": [1.69, 1.99], "for_holes": [2.35, 2.05]}, "LDA": {"for_electrons": [1.62, 1.92], "for_holes": [2.37, 2.07]}, "RPBE": {"for_electrons": [1.75, 2.08], "for_holes": [2.4, 2.07]}, "PBEsol_on_a_finer_k-mesh": {"for_electrons": [1.69, 1.99], "for_holes": [2.35, 2.05]}}, "upward_field_in_the_film_MV_per_cm": {"r²SCAN+rVV10": 1.8, "PBEsol": 1.7, "LDA": 1.7, "RPBE": 1.8}, "r²SCAN+rVV10_in_the_middle": {"upward_polarisation_of_its_structure_at_no_field_uC_per_cm2": -53.1, "upward_displacement_field_uC_per_cm2": -52.3, "strain_across_the_film_percent": 0.0}, "r²SCAN+rVV10_cation_planes_from_the_bottom": {"height_A": [0.0, 2.49, 5.01, 7.54, 10.07, 12.6, 15.11, 17.88], "cations'_offset_above_their_layer's_anions_A": [null, -0.29, -0.29, -0.29, -0.29, -0.29, -0.4, null], "that_offset_in_the_bulk_A": [-0.29, -0.29, -0.29, -0.29, -0.29, -0.29, -0.29, -0.29], "states_at_the_Fermi_level_per_eV_and_cation": [0.21, 0.0086, 0.00061, 4.7e-05, 1.3e-05, 0.00013, 0.0019, 0.058], "nearest_phase_of_each_pair_of_neighbouring_layers": ["polar downwards", "polar downwards", "polar downwards", "polar downwards", "polar downwards", "polar downwards", "polar downwards, but distorted"], "cations'_mean_Bader_charge_e": [2.31, 2.66, 2.67, 2.67, 2.67, 2.67, 2.65, 1.99]}, "r²SCAN+rVV10_interfaces": {"bottom": {"outermost_cations_to_the_electrode's_first_plane_A": 2.57, "that_plane's_buckling_A": 0.34, "outermost_non-metals'_heights_beyond_those_cations_A": {"O": [0.34, 0.38, 0.45, 0.48, 0.54, 0.92]}, "contacts_from_the_film_to_the_electrode": [{"pair": "O–W", "per_nm2": 8.8, "shortest_and_mean_A": [2.01, 2.09]}, {"pair": "Zr–W", "per_nm2": 15.1, "shortest_and_mean_A": [2.83, 3.27]}, {"pair": "Hf–W", "per_nm2": 15.1, "shortest_and_mean_A": [2.86, 3.32]}], "Bader_charge_of_the_electrode's_nearer_half_e_per_nm2": 0.01, "outermost_non-metals'_mean_Bader_charges_e": {"O": -1.26}, "search": "PET-MAD relaxed 192 structures, and DFT tried 4. In J/m² over the chosen one they had 0.00, 0.08, 0.11, 0.12 in r²SCAN+rVV10, roughly, and 0.00, 0.07, 0.09, 0.11 on PET-MAD."}, "top": {"outermost_cations_to_the_electrode's_first_plane_A": 3.21, "that_plane's_buckling_A": 0.43, "outermost_non-metals'_heights_beyond_those_cations_A": {"O": [1.87, 1.89, 1.96]}, "contacts_from_the_film_to_the_electrode": [{"pair": "O–W", "per_nm2": 12.6, "shortest_and_mean_A": [1.98, 2.13]}, {"pair": "La–W", "per_nm2": 30.3, "shortest_and_mean_A": [3.21, 3.82]}], "the_film_is_reconstructed_here": "Its atoms under the outermost cations lie up to 2.0 Å from the bulk's sites.", "Bader_charge_of_the_electrode's_nearer_half_e_per_nm2": 1.68, "outermost_non-metals'_mean_Bader_charges_e": {"O": -1.2}, "search": "PET-MAD relaxed 192 structures, and DFT tried 4. In J/m² over the chosen one they had 0.01, 0.00, 0.03, 0.21 in r²SCAN+rVV10, roughly, and -0.00, 0.00, 0.02, 0.19 on PET-MAD."}}, "r²SCAN+rVV10_structure": {"formula": "O93La6Hf21Zr21W55", "cell_A": [[5.245, 0.0, 0.0], [0.005, 15.105, 0.0], [-2.153, 5.043, 32.453]], "only_these_atoms_are_printed": "those from 0.7 Å inside the outermost cations' planes to 3.7 Å outside", "atoms_x_y_z_A": "W 4.92 6.93 -2.77; W 2.60 5.60 -2.75; W 1.54 11.07 -2.63; W 0.73 1.46 -2.61; W 1.13 13.81 -2.60; W 3.65 0.11 -2.59; W 3.86 12.42 -2.57; W 1.98 8.27 -2.49; W 4.46 9.73 -2.45; W 0.29 4.29 -2.44; W 3.05 2.81 -2.43; O 3.72 13.84 -0.92; O 1.09 13.89 -0.54; O 1.84 8.27 -0.48; O 4.42 9.41 -0.45; O 0.44 4.28 -0.38; O 3.07 3.03 -0.34; Zr 2.36 0.25 -0.08; Zr 2.49 10.15 0.00; Hf 5.01 2.40 0.00; Zr 2.43 4.95 0.02; Hf 5.06 12.48 0.03; Hf 5.17 7.58 0.05; O 4.79 2.89 17.23; La 2.70 12.64 17.80; La 0.10 10.19 17.82; La 0.02 5.00 17.83; La 2.58 2.30 17.86; La 2.66 7.49 17.89; La 5.14 0.21 18.07; O 2.38 14.87 18.76; O 3.81 10.75 19.75; O 1.11 12.08 19.77; O 1.47 9.23 19.84; W 2.45 14.86 20.73; W 2.89 12.16 21.07; W 0.34 10.67 21.09; W 3.19 9.25 21.09; W 0.04 13.45 21.10; W 1.37 5.15 21.11; W 4.23 3.78 21.14; W 0.83 7.80 21.14; W 3.75 6.49 21.14; W 4.79 1.03 21.16; W 1.85 2.45 21.17"}}, "run_times": ["r²SCAN+rVV10 relaxation of the film's bulk crystal in VASP (12 atoms): 974 s on 32 vCPUs (AMD EPYC).", "r²SCAN+rVV10, PBEsol, LDA, RPBE, TASK band edges of the film's bulk crystal in VASP (12 atoms): 110 s on 32 vCPUs (AMD EPYC).", "HSE06 band edges of the film's bulk crystal in VASP (12 atoms): 2,856 s on 32 vCPUs (AMD EPYC).", "r²SCAN+rVV10 Berry phases and PBEsol optical permittivity of the film's bulk crystal in VASP (12 atoms): 1,084 s on 32 vCPUs (AMD EPYC).", "r²SCAN+rVV10 relaxation of an electrode's bulk crystal in VASP (2 atoms): 181 s on 16 vCPUs (AMD EPYC).", "search for an interface's structure with the learned potential PET-MAD, 4 runs (124 to 127 atoms): 578 to 731 s each on 32 vCPUs (AMD EPYC, Intel Xeon).", "first relaxation of a capacitor with the learned potential PET-MAD, 18 runs (160 to 199 atoms): 18 to 78 s each on 8 vCPUs (AMD EPYC, Intel Xeon).", "r²SCAN+rVV10 relaxation of a capacitor in VASP, with steps from PET-MAD, 18 runs (160 to 199 atoms): 1,349 to 6,712 s each on 32 vCPUs (AMD EPYC, Intel Xeon).", "r²SCAN+rVV10 single point of a capacitor in VASP, with Bader charges by critic2, 3 runs (196 to 199 atoms): 1,239 to 2,313 s each on 32 vCPUs (AMD EPYC, Intel Xeon).", "PBEsol, LDA, RPBE single points of a capacitor in VASP, 3 runs (196 to 199 atoms): 1,621 to 3,290 s each on 32 vCPUs (AMD EPYC).", "PBEsol single point of a capacitor in VASP, 3 runs (196 to 199 atoms): 1,728 to 2,415 s each on 32 vCPUs (AMD EPYC, Intel Xeon).", "r²SCAN+rVV10 single point of a capacitor with spin in VASP, 3 runs (196 to 199 atoms): 2,469 to 4,538 s each on 32 vCPUs (AMD EPYC).", "single points of a capacitor in VASP, with no result, 2 runs: 3,174 to 3,338 s each on 32 vCPUs (AMD EPYC).", "r²SCAN+rVV10 band edges and Berry phase of a crystal that repeats the film's middle in VASP, 3 runs (12 atoms): 81 to 106 s each on 32 vCPUs (AMD EPYC).", "tighter r²SCAN+rVV10 single point of a capacitor with spin in VASP (199 atoms): 4,264 s on 32 vCPUs (AMD EPYC).", "TASK single point of a capacitor in VASP (199 atoms): 2,053 s on 32 vCPUs (AMD EPYC)."]}